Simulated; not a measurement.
{"formula": "Sc3PtGa3Ge2", "space_group": "P-62m", "property": "orbital make-up of the electronic states", "method": {"name": "r²SCAN, with Löwdin's projections of the states", "program": "our DFT code", "known_error": "In our tests on 61 crystals, our DFT code and VASP agreed within 0.05 eV on a centre and 1 point on a share nine times in ten, but another choice of orbitals often changes a share by 10 to 60% of itself, and typically moves a centre by 0.1 eV, or by 0.3 for an early metal's d and 0.7 for a metal's p."}, "notes": ["Our DFT code projects the states on free atoms' orbitals, made orthogonal by Löwdin's method, and our own script averages over energy, so counts and shares are approximate.", "A shell's centre is the mean energy of the middle 80% of its filled states, over all its element's atoms, and its marks are the means around their 10% and 90% points. Its count includes its share of the bonds, so a formally empty shell has one too.", "Energies are from the Fermi level, and states are counted down to −12 eV, or −17 for Sc 3d, Ga 4s, Ga 4p, Ge 4s and Ge 4p. A shell may have gaps between its marks, so its centre is a mean and needn't be a level. Weight in a distant band can pull a mark far out, and the centre too.", "Densities of states are of both spins, and are converged to about 5%, except beside narrow peaks and in dips. Those at the Fermi level are averaged over about 0.1 eV, so beside a steep edge they take in its tail.", "The rest of the states lies in shells that aren't named, such as most elements' outer s, or in no orbital, as between the atoms. Most metals' empty p shells aren't projected on, so their neighbours' counts and shares take in part of that weight.", "The d shell of Sc is wide enough to take in part of the neighbours' states, so its weight in the filled states and at the Fermi level can be too high.", "These states are calculated without spin–orbit coupling, which would split Pt 5d."], "structure": {"cell": {"a": 6.694, "c": 4.045}, "sites": [["Sc", "3f", 0.4154, 0, 0], ["Pt", "1a", 0, 0, 0], ["Ga", "3g", 0.7568, 0, 0.5], ["Ge", "2d", "1/3", "2/3", 0.5]], "relaxed_in": "r²SCAN", "starting_structure": "a calculated one from the Alexandria database"}, "values": {"filled_shells": {"Sc 3d": {"electrons_per_atom": 1.9, "centre_eV": -2.53, "lower_mark_eV": -7.0, "upper_mark_eV": -0.3}, "Pt 5d": {"electrons_per_atom": 8.9, "centre_eV": -4.69, "lower_mark_eV": -6.2, "upper_mark_eV": -3.1}, "Ga 4s": {"electrons_per_atom": 1.1, "centre_eV": -7.8, "lower_mark_eV": -11.2, "upper_mark_eV": -2.9}, "Ga 4p": {"electrons_per_atom": 2.3, "centre_eV": -4.49, "lower_mark_eV": -9.7, "upper_mark_eV": -1.4}, "Ge 4s": {"electrons_per_atom": 1.3, "centre_eV": -9.63, "lower_mark_eV": -11.5, "upper_mark_eV": -5.1}, "Ge 4p": {"electrons_per_atom": 3.1, "centre_eV": -3.74, "lower_mark_eV": -7.5, "upper_mark_eV": -1.9}}, "states_at_the_fermi_level_per_eV_per_atom": 0.51, "mean_states_per_eV_per_atom_in_ranges_from_the_fermi_level": {"−1.5 to 0 eV": 0.24, "−0.3 to 0 eV": 0.4, "0 to 0.3 eV": 0.5, "0 to 1.5 eV": 0.67}, "shares_at_the_fermi_level_percent": {"Sc 3d": 53, "Ga 4p": 18, "Pt 5d": 9, "Ge 4p": 7, "Ga 4s": 6, "Ge 4s": 3, "the rest": 5}, "states_at_the_fermi_level_per_eV_per_atom_of_its_element": {"Sc 3d": 0.8, "Pt 5d": 0.41, "Ga 4s": 0.092, "Ga 4p": 0.27, "Ge 4s": 0.066, "Ge 4p": 0.15}}, "ground_state": {"method": "r²SCAN", "program": "our DFT code", "energy_above_hull_meV_per_atom": 0, "magnetic_order": "none"}, "notes_on_the_results": {"notes": ["Within 1.5 eV of the Fermi level the density of states, per eV and atom and averaged over about 0.1 eV, is highest (1.11) at +0.75 eV. It stays above half of that from +0.23 to +1.23 eV. Within 1.5 eV of the Fermi level it is lowest (0.12) at −0.95 eV."]}, "run_times": {"this_property": ["Our DFT code, r²SCAN single point with density of states (9 atoms, 324 k-points, 2,304-point k-mesh for the density of states): 20 s on 16 vCPUs (AMD EPYC)."]}}